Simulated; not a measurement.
{"material": "amorphous SiO₂/largely crystalline HfO₂ with an oxide layer of 50% Ba and 50% Ga", "family": "dipole layers between amorphous silica and largely crystalline hafnia", "design": {"dopant": "Ga", "codopant": "Ba", "share": 50}, "added_cations_1e14_per_cm2": {"Ba": 3.63, "Ga": 3.63}, "method": "Learned potentials made this structure. NEP89 quenched the two films, and PET-MAD relaxed them, and then, with every mass set to 25 u, melted the middle of the stack at 5000 K, held it at 3200 K for 4.5 ps, cooled it to 1400 K in 9 ps and then to 100 K, and relaxed it. r²SCAN at 500 eV (PAW, Γ point, dipole correction) then relaxed it for up to 12 steps, towards 0.12 eV/Å. Atoms tagged 0 stayed where the potentials put them, and those tagged 2 moved as one body. The undoped stacks' and crystalline oxides' values were calculated beforehand in the DFT code, with the same PAW files. A threshold shift is the vacuum step of a blank, which is the same stack with a layer of HfO₂, less this stack's.", "check_against_measurements": "This method missed its check: for six elements, differences between mean shifts were 0.32 V off, where 0.25 was allowed and predicting no change gives 0.44. That supports a large change's direction, and not its size. The other quantities are unchecked. No measured shift was compared for Ba. No measured shift was compared for Ga.", "limits": "There is no silicon channel, gate metal or fixed charge, and the layer was put at the interface by hand. The potentials have no explicit long-range electrostatics. PET-MAD's energies favour large dipoles more than r²SCAN's do, so it probably exaggerates differences between layers. The slab's free faces can set its gap. The melt's height is fixed by an assumed volume for each oxide, which the added thickness mostly repeats.", "note": "This is one small glass. Its step scatters from glass to glass by 0.6 to 1.2 V, depending on the layer, so only the mean of many is a prediction. A state's shares are as the DFT code divides it among the atoms, and another division would give other shares.", "zero_of_the_shifts": "The blank only adds HfO₂ to HfO₂, which should shift nothing, yet its vacuum step lies 0.26 ± 0.05 V from that of the stack with no layer, for an unknown cause. So the zero of these shifts is unsure by about that much, and those from the blank were mostly more negative than the measured ones.", "threshold_shift_of_all_cells_V": {"mean": -0.695, "standard_error": 0.082, "cells": 128, "mean_from_the_stack_with_no_layer": -0.43}, "r2SCAN": {"vacuum_step_hafnia_less_silica_eV": -0.425, "slab_gap_eV": 4.122, "highest_filled_state_shares": {"O": 0.94, "Si": 0.0, "Hf": 0.04, "Ba": 0.0, "Ga": 0.01}, "lowest_empty_state_shares": {"O": 0.39, "Si": 0.0, "Hf": 0.61, "Ba": 0.0, "Ga": 0.0}, "threshold_shift_V": -0.72, "largest_force_left_eV_per_angstrom": 0.042, "dopants": {"Ba": {"effective_coordination_number": 5.48, "oxygen_bond_angstrom": 2.718, "share_of_its_oxygens_on_Si": 0.68, "share_of_its_oxygens_on_Hf": 0.45}, "Ga": {"effective_coordination_number": 4.17, "oxygen_bond_angstrom": 1.885, "share_of_its_oxygens_on_Si": 0.19, "share_of_its_oxygens_on_Hf": 0.75}}, "Si_O_Si_bridges": 42, "oxygens_on_one_Si": 12, "O_O_bonds": 0}, "structure_from_the_learned_potentials": {"cell_angstrom": [10.5, 10.5, 29.0], "elements": "O O O O O O O O O Si O O Si Si O Si Si Si O O O O O O O Si O O O O O Si O O O O O O O O O O Si Si Si O Si O O O Si O O O Si Si O O Si Si Si O Si O Si Si O O Si O Si Si O Hf O O Hf Hf Hf O O Hf Hf O O O O Hf O O O O Hf Hf Hf Hf Hf O O O O Hf Hf O O O Hf O Hf O O O Hf Hf O O Hf O O Hf O Hf O O O Hf Hf O O O O O O Hf O O O O O O O O O O Ba O Ga O O O Ga O O O O Ba Ba Ba O Ga O Ga", "tags": "011011101101010001010010001001110010000111001101111111010001000001001111211122121221111211221111112221122222122211212222221212211111221222121111111111111111111111", "positions_angstrom": [[2.528, 2.356, 7.745], [2.043, 10.306, 9.549], [7.678, 10.41, 9.881], [9.384, 2.866, 5.472], [2.647, 0.991, 12.073], [6.497, 2.223, 10.543], [3.54, 2.987, 16.643], [5.701, 1.542, 8.13], [1.366, 2.21, 10.074], [2.455, 8.703, 9.464], [9.777, 0.232, 5.742], [8.737, 7.843, 9.87], [1.121, 2.605, 8.519], [2.084, 6.502, 16.262], [4.651, 5.591, 5.202], [5.046, 5.304, 8.356], [5.757, 1.38, 6.517], [8.995, 9.436, 9.711], [10.267, 6.33, 7.557], [6.581, 2.754, 16.693], [6.161, 8.542, 7.86], [0.676, 4.146, 8.362], [5.787, 8.355, 13.435], [8.3, 8.687, 6.19], [2.06, 7.514, 8.343], [2.782, 2.344, 6.126], [4.445, 1.677, 14.058], [6.246, 7.569, 5.417], [6.214, 5.723, 7.325], [7.607, 6.072, 11.668], [4.04, 8.944, 9.272], [8.863, 6.509, 10.844], [2.756, 3.814, 5.438], [6.211, 10.37, 6.043], [6.01, 0.032, 11.899], [10.495, 1.789, 7.677], [9.468, 9.701, 8.196], [2.093, 6.323, 6.033], [4.251, 1.66, 5.904], [3.962, 1.674, 9.957], [10.012, 9.928, 10.914], [1.952, 8.193, 10.891], [6.706, 8.83, 6.363], [8.045, 3.649, 6.058], [2.551, 1.084, 10.442], [3.601, 3.474, 12.168], [3.29, 5.213, 6.021], [6.137, 8.392, 16.66], [10.035, 10.286, 13.725], [4.929, 6.552, 9.353], [3.28, 2.247, 13.12], [5.292, 3.996, 9.285], [8.431, 1.169, 12.075], [10.294, 6.661, 11.685], [1.117, 7.121, 7.072], [7.154, 0.877, 11.099], [1.428, 1.684, 5.477], [7.371, 4.934, 5.23], [9.78, 4.975, 8.324], [9.257, 10.244, 12.356], [6.162, 5.963, 5.719], [6.855, 2.518, 6.082], [9.676, 9.382, 6.625], [8.59, 4.231, 7.498], [10.389, 1.69, 6.046], [5.413, 8.125, 9.251], [3.717, 4.89, 7.551], [0.492, 8.458, 6.38], [6.493, 8.974, 12.123], [9.303, 5.254, 9.823], [5.308, 2.373, 9.452], [1.296, 7.244, 12.06], [3.497, 8.936, 23.798], [10.242, 8.435, 14.963], [0.032, 5.282, 19.882], [3.018, 7.85, 16.218], [1.748, 2.536, 23.368], [1.748, 7.785, 23.365], [10.447, 9.296, 18.426], [6.999, 6.496, 23.734], [3.525, 0.136, 20.163], [3.497, 5.121, 22.267], [5.248, 7.784, 23.366], [1.947, 2.612, 14.033], [0.363, 3.616, 16.322], [1.546, 3.279, 18.852], [7.042, 5.307, 20.204], [0.001, 10.371, 22.267], [8.384, 8.087, 14.842], [5.337, 4.946, 18.249], [10.495, 3.686, 23.791], [5.246, 9.251, 21.978], [1.926, 1.408, 19.603], [5.284, 1.247, 19.694], [1.556, 6.662, 19.665], [5.226, 1.383, 15.978], [5.368, 6.462, 19.677], [2.313, 6.025, 12.183], [10.498, 6.497, 23.734], [3.499, 1.246, 23.74], [1.748, 4.0, 21.976], [8.714, 6.53, 19.514], [3.444, 9.302, 17.657], [8.75, 9.255, 21.974], [1.75, 1.274, 21.786], [8.751, 6.526, 21.78], [8.748, 2.534, 23.361], [10.499, 8.938, 23.792], [6.929, 9.082, 18.308], [6.995, 3.685, 23.787], [5.244, 1.272, 21.78], [6.999, 1.245, 23.731], [8.57, 1.299, 19.652], [3.41, 4.114, 18.298], [5.248, 6.523, 21.782], [8.784, 8.002, 18.053], [5.246, 2.535, 23.361], [8.747, 4.003, 21.973], [8.753, 1.275, 21.778], [10.497, 5.12, 22.266], [1.75, 6.522, 21.782], [6.998, 10.368, 22.265], [9.51, 2.438, 18.45], [3.498, 3.688, 23.793], [6.688, 0.248, 15.212], [6.997, 5.12, 22.265], [3.498, 10.37, 22.271], [3.769, 10.456, 16.046], [6.065, 8.243, 10.727], [10.366, 7.805, 19.952], [2.633, 5.32, 15.298], [0.551, 6.901, 15.968], [1.751, 9.249, 21.974], [8.749, 7.787, 23.362], [1.816, 8.303, 18.555], [3.498, 6.495, 23.738], [10.498, 1.246, 23.737], [5.245, 4.001, 21.971], [3.431, 5.575, 20.082], [6.998, 8.936, 23.791], [6.896, 2.534, 19.448], [0.017, 0.266, 20.041], [3.819, 2.613, 19.545], [7.01, 7.716, 19.771], [3.349, 9.422, 13.909], [4.683, 8.15, 18.834], [6.988, 3.909, 18.115], [1.119, 8.116, 13.4], [8.517, 10.473, 18.158], [8.597, 4.938, 18.099], [6.801, 8.895, 15.07], [5.365, 0.264, 17.957], [6.913, 10.486, 20.17], [2.115, 5.762, 17.801], [8.094, 9.07, 12.333], [9.129, 1.483, 15.911], [5.065, 5.526, 12.133], [0.844, 4.063, 12.103], [1.878, 0.234, 18.079], [2.05, 3.575, 15.625], [0.011, 9.682, 16.437], [10.382, 3.999, 18.104]]}, "structure_after_r2SCAN": {"cell_angstrom": [10.5, 10.5, 29.0], "elements": "O O O O O O O O O Si O O Si Si O Si Si Si O O O O O O O Si O O O O O Si O O O O O O O O O O Si Si Si O Si O O O Si O O O Si Si O O Si Si Si O Si O Si Si O O Si O Si Si O Hf O O Hf Hf Hf O O Hf Hf O O O O Hf O O O O Hf Hf Hf Hf Hf O O O O Hf Hf O O O Hf O Hf O O O Hf Hf O O Hf O O Hf O Hf O O O Hf Hf O O O O O O Hf O O O O O O O O O O Ba O Ga O O O Ga O O O O Ba Ba Ba O Ga O Ga", "tags": "011011101101010001010010001001110010000111001101111111010001000001001111211122121221111211221111112221122222122211212222221212211111221222121111111111111111111111", "positions_angstrom": [[2.528, 2.356, 7.745], [2.03, 10.305, 9.417], [7.683, 10.384, 9.882], [9.384, 2.866, 5.472], [2.701, 0.772, 11.957], [6.456, 2.14, 10.598], [3.438, 2.483, 16.536], [5.701, 1.542, 8.13], [1.359, 2.189, 10.072], [2.454, 8.714, 9.434], [9.777, 0.232, 5.742], [8.783, 7.811, 9.838], [1.121, 2.605, 8.519], [1.935, 5.957, 16.117], [4.651, 5.591, 5.202], [5.046, 5.304, 8.356], [5.757, 1.38, 6.517], [9.0, 9.412, 9.71], [10.267, 6.33, 7.557], [6.469, 2.177, 16.71], [6.161, 8.542, 7.86], [0.676, 4.146, 8.362], [5.762, 8.06, 13.296], [8.3, 8.687, 6.19], [2.06, 7.514, 8.343], [2.782, 2.344, 6.126], [4.409, 1.254, 14.02], [6.246, 7.569, 5.417], [6.214, 5.723, 7.325], [7.643, 6.075, 11.669], [4.045, 8.949, 9.292], [8.889, 6.468, 10.809], [2.756, 3.814, 5.438], [6.211, 10.37, 6.043], [5.987, -0.127, 11.892], [10.495, 1.789, 7.677], [9.468, 9.701, 8.196], [2.093, 6.323, 6.033], [4.251, 1.66, 5.904], [3.934, 1.707, 9.921], [10.007, 9.894, 10.921], [1.938, 8.249, 10.873], [6.706, 8.83, 6.363], [8.045, 3.649, 6.058], [2.539, 1.046, 10.367], [3.592, 3.277, 12.343], [3.29, 5.213, 6.021], [6.085, 7.794, 16.511], [10.003, 10.016, 13.737], [4.876, 6.549, 9.327], [3.271, 1.926, 13.117], [5.33, 3.988, 9.282], [8.377, 1.032, 12.155], [10.371, 6.557, 11.556], [1.117, 7.121, 7.072], [7.118, 0.777, 11.138], [1.428, 1.684, 5.477], [7.371, 4.934, 5.23], [9.78, 4.975, 8.324], [9.235, 10.112, 12.369], [6.162, 5.963, 5.719], [6.855, 2.518, 6.082], [9.676, 9.382, 6.625], [8.59, 4.231, 7.498], [10.389, 1.69, 6.046], [5.398, 8.104, 9.228], [3.717, 4.89, 7.551], [0.492, 8.458, 6.38], [6.499, 8.815, 12.076], [9.218, 5.213, 9.782], [5.314, 2.358, 9.462], [1.356, 7.145, 11.928], [3.377, 8.233, 23.681], [10.193, 8.045, 14.849], [-0.058, 4.626, 19.722], [2.936, 7.252, 16.097], [1.628, 1.832, 23.251], [1.629, 7.081, 23.249], [10.331, 8.653, 18.325], [6.88, 5.792, 23.618], [3.415, -0.549, 20.041], [3.377, 4.417, 22.15], [5.128, 7.08, 23.25], [1.884, 2.109, 13.99], [0.228, 3.052, 16.29], [1.454, 2.638, 18.77], [6.919, 4.615, 20.064], [-0.118, 9.668, 22.15], [8.35, 7.648, 14.666], [5.204, 4.328, 18.16], [10.376, 2.983, 23.674], [5.127, 8.548, 21.861], [1.826, 0.754, 19.5], [5.171, 0.572, 19.598], [1.454, 6.035, 19.539], [5.14, 0.852, 15.931], [5.242, 5.833, 19.567], [2.461, 5.997, 11.98], [10.379, 5.794, 23.617], [3.379, 0.543, 23.623], [1.629, 3.297, 21.859], [8.6, 5.893, 19.402], [3.346, 8.696, 17.533], [8.63, 8.552, 21.857], [1.63, 0.57, 21.669], [8.631, 5.822, 21.663], [8.628, 1.83, 23.244], [10.379, 8.235, 23.675], [6.823, 8.447, 18.2], [6.875, 2.981, 23.67], [5.125, 0.569, 21.663], [6.879, 0.542, 23.614], [8.449, 0.635, 19.557], [3.295, 3.495, 18.249], [5.128, 5.82, 21.666], [8.681, 7.383, 17.962], [5.126, 1.831, 23.244], [8.628, 3.3, 21.856], [8.634, 0.572, 21.661], [10.378, 4.416, 22.149], [1.631, 5.819, 21.666], [6.878, 9.665, 22.148], [9.414, 1.84, 18.455], [3.378, 2.984, 23.677], [6.601, -0.243, 15.132], [6.877, 4.417, 22.149], [3.378, 9.666, 22.155], [3.676, 9.918, 15.958], [6.134, 8.169, 10.639], [10.265, 7.135, 19.85], [2.302, 4.776, 15.049], [0.424, 6.458, 15.845], [1.631, 8.545, 21.857], [8.63, 7.084, 23.246], [1.708, 7.687, 18.441], [3.378, 5.792, 23.621], [10.378, 0.542, 23.621], [5.126, 3.298, 21.855], [3.3, 4.925, 19.964], [6.879, 8.233, 23.674], [6.779, 1.867, 19.41], [-0.097, -0.419, 19.92], [3.722, 1.94, 19.416], [6.893, 7.043, 19.647], [3.326, 9.14, 13.73], [4.577, 7.505, 18.695], [6.871, 3.32, 18.156], [1.139, 7.848, 13.358], [8.373, 9.865, 18.034], [8.477, 4.335, 17.999], [6.761, 8.416, 14.974], [5.272, -0.38, 17.849], [6.793, 9.794, 20.058], [2.012, 5.156, 17.63], [8.089, 8.936, 12.291], [8.974, 0.994, 15.885], [5.14, 5.361, 12.155], [1.004, 4.046, 12.462], [1.806, -0.369, 17.961], [1.91, 3.016, 15.601], [-0.109, 9.194, 16.384], [10.278, 3.398, 18.084]]}, "run_times": ["melt and quench of 2 cells with the learned potential PET-MAD, 64 runs (162 atoms): 2,363 to 5,085 s each on 4 vCPUs (AMD EPYC, Intel Xeon).", "r²SCAN relaxation, 128 runs (162 atoms): 105 to 721 s each on 16 vCPUs (AMD EPYC, Intel Xeon).", "HSE06 single point, 4 runs (162 atoms): 420 to 1,134 s each on 16 vCPUs (AMD EPYC, Intel Xeon)."]}